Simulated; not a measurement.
{"formula": "C7H5N5O3", "space_group": "Pnma", "property": "relaxed structure and formation energy", "method": {"name": "r²SCAN+rVV10", "program": "dft", "known_error": "On molecular and organic crystals with hydrogen in our tests, none with a Hubbard U, it put 14 formation energies 0.1 eV per atom below their measured enthalpies, and made volumes 5% too small, on average. Its competing phases and elements may have used any of our builds. Put on one zero, their energies agreed within 0.13 meV per atom in nine of ten, but about one magnetic run in fifty ended in another state."}, "notes": ["The hull is built from a list of measured and predicted phases of these elements, in the same method. Most of those were relaxed by a learned potential and then loosely by DFT, which in a few left the potential's cell as it was.", "The formation energy leaves out zero-point energy, which matters with so much hydrogen.", "The cohesive energy is relative to free atoms, and not to free molecules.", "An organic compound can lie far above the hull and still keep, since its bonds change only over high barriers.", "The groups are judged by their atoms' distances, and leave out bonds to metals.", "A label such as C1 counts that element's sites, in the structure's order.", "The formation energy is relative to graphite, H₂ molecules, O₂ molecules and N₂ molecules.", "Our list of phases has no other structure of this formula, so none was compared."], "caution": "Some of these results are doubtful; see the notes after them.", "structure": {"cell": {"a": 11.778, "b": 5.932, "c": 11.65}, "sites": [["C", "4c", 0.0067, 0.25, 0.169], ["C", "4c", 0.1132, 0.25, 0.3138], ["C", "4c", 0.1837, 0.25, 0.773], ["C", "4c", 0.1928, 0.25, 0.8931], ["C", "4c", 0.2936, 0.25, 0.7346], ["C", "4c", 0.307, 0.25, 0.919], ["C", "4c", 0.3587, 0.25, 0.0295], ["H", "4c", 0.1081, 0.25, 0.721], ["H", "4c", 0.1252, 0.25, 0.9551], ["H", "4c", 0.183, 0.25, 0.3739], ["H", "4c", 0.2996, 0.25, 0.1015], ["H", "4c", 0.4781, 0.25, 0.4191], ["O", "4c", 0.2669, 0.25, 0.5435], ["O", "4c", 0.3702, 0.25, 0.821], ["O", "4c", 0.4405, 0.25, 0.6097], ["N", "4c", 0.0032, 0.25, 0.3475], ["N", "4c", 0.1183, 0.25, 0.2007], ["N", "4c", 0.3366, 0.25, 0.6228], ["N", "4c", 0.4336, 0.25, 0.2455], ["N", "4c", 0.4674, 0.25, 0.0416]], "relaxed_in": "r²SCAN+rVV10", "before_relaxation": {"source": "a measured one from the Crystallography Open Database", "space_group": "Pnma", "cell": {"a": 11.952, "b": 6.255, "c": 11.708}, "sites": [["C", "4c", 0.01, 0.25, 0.172], ["C", "4c", 0.1117, 0.25, 0.315], ["C", "4c", 0.1908, 0.25, 0.7736], ["C", "4c", 0.1992, 0.25, 0.8934], ["C", "4c", 0.2966, 0.25, 0.7374], ["C", "4c", 0.309, 0.25, 0.9203], ["C", "4c", 0.3618, 0.25, 0.0299], ["H", "4c", 0.1274, 0.25, 0.7169], ["H", "4c", 0.1388, 0.25, 0.951], ["H", "4c", 0.1736, 0.25, 0.3679], ["H", "4c", 0.3044, 0.25, 0.0876], ["H", "4c", 0.4848, 0.25, 0.4039], ["O", "4c", 0.2731, 0.25, 0.5469], ["O", "4c", 0.3725, 0.25, 0.8227], ["O", "4c", 0.4421, 0.25, 0.6122], ["N", "4c", 0.0048, 0.25, 0.3475], ["N", "4c", 0.119, 0.25, 0.2032], ["N", "4c", 0.3408, 0.25, 0.6247], ["N", "4c", 0.4365, 0.25, 0.2451], ["N", "4c", 0.4677, 0.25, 0.0401]]}}, "values": {"formation_energy_eV_per_atom": 0.013, "energy_above_hull_meV_per_atom": 504, "cohesive_energy_eV_per_atom": 4.9, "band_gap_eV": 1.8, "gap_is_direct": true, "least_direct_gap_eV": 1.8, "density_g_per_cm3": 1.69, "volume_Å3_per_atom": 10.17, "magnetic_order": "none", "covalent_groups_of_non_metals_per_formula_unit": {"C7H5N5O3": 1}, "dimensions_of_bonding": 0, "is_polar": false, "nearest_neighbours_Å": {"C–H": 1.08, "O–N": 1.23, "C–N": 1.29, "C–O": 1.35}, "neighbours": {"C1 and C2": "1 H at 1.08 Å and 2 N at 1.32 to 1.37 Å (N–C–N 110 to 115°)", "C3 and C4": "1 H at 1.08 Å and 2 C at 1.37 to 1.40 Å (C–C–C 105 to 107°)", "C5": "1 O at 1.35 Å, 1 C at 1.37 Å and 1 N at 1.40 Å", "C6": "1 O at 1.36 Å and 2 C at 1.38 and 1.42 Å", "C7": "1 H at 1.09 Å, 1 N at 1.29 Å and 1 C at 1.42 Å (N–C–C 122°)", "H1, H2, H3, H4 and H5": "1 C at 1.08 to 1.09 Å", "O1 and O3": "1 N at 1.23 to 1.24 Å", "O2": "2 C at 1.35 and 1.36 Å (105° apart)", "N1": "1 C at 1.35 Å and 2 N at 1.36 Å", "N2": "2 C at 1.32 and 1.37 Å (103° apart)", "N3": "2 O at 1.23 and 1.24 Å (125° apart) and 1 C at 1.40 Å", "N4 and N5": "1 C at 1.29 to 1.32 Å and 1 N at 1.36 Å (C–N–N 102 to 114°)"}, "lowest_mixture_of_other_formulas": [{"formula": "NH4HCO3", "space_group": "Pccn", "share_of_atoms": 0.5, "formation_energy_eV_per_atom": -0.965, "structure_is_from": "the Materials Project"}, {"formula": "C", "share_of_atoms": 0.3}, {"formula": "N2", "space_group": "P4_2/mnm", "share_of_atoms": 0.2, "formation_energy_eV_per_atom": -0.047, "structure_is_from": "the Materials Project"}], "energy_above_that_mixture_meV_per_atom": 504}, "measured": ["Measured at 292 K: a = 11.952 Å, b = 6.255 Å and c = 11.708 Å (Caracelli et al., Acta Crystallographica C, 1996; COD 2004866). The relaxed volume is 7.0% smaller. In the measured cell, the relaxed fractional coordinates put every atom but H within 0.09 Å of its measured place, and every H within 0.24 Å. A measured place of H is often rough, above all where it was found with X-rays, which hardly see H and put it too near the atom that it is bonded to. One C atom's nearest C in the measured crystal lies at 1.33 Å, and in the relaxed one those two lie 1.37 Å apart. Either the calculation or the measurement may be at fault, since published coordinates are often much less sure than the cell."], "notes_on_the_results": {"notes": ["DFT reaches this structure both by itself and after a learned potential has taken the relaxation's first steps. No distortion of lower symmetry was looked for, except any that an order of spins or orbitals brings, so the crystal may be unstable against one.", "Its volume ends 7% smaller than in the measured structure from which it began. The calculation leaves out thermal and zero-point expansion.", "The strongest bonds, judged by their lengths, form separate C₇H₅O₃N₅ groups, and the shortest contact between those is H–O at 2.21 Å. Between atoms other than H it is C–O at 2.97 Å.", "No moments survive from a start with parallel spins.", "The band gap is direct, at Γ.", "In our tests on crystals of molecules, so narrow a gap in r²SCAN+rVV10 was typically 25 to 40% narrower than HSE06's, which may itself be too narrow."]}, "run_times": {"relaxation_and_ground_state": ["The learned potential PET-MAD, first guess at the structure, which DFT may not use (80 atoms): 44 s on 4 vCPUs (Intel Xeon).", "r²SCAN+rVV10 single point, 2 runs (80 atoms, 12 k-points, spin-polarised): 33 to 56 s each on 16 vCPUs (Intel Xeon).", "r²SCAN+rVV10 relaxation, 5 runs (80 atoms): from 10 s (8 k-points, 7 steps) to 61 s (12 k-points, 14 steps) on 16 vCPUs, summing to 2.4 min.", "r²SCAN+rVV10 single point with band energies, 2 runs (80 atoms, 12 k-points): 6 s (bands at 4 k-points) and 41 s (bands at 50 k-points) on 16 vCPUs.", "Together these used 77 vCPU-minutes."]}}